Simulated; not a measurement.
{"formula": "BiPS4", "space_group": "P2_1/c", "property": "band gap under pressure", "method": {"name": "r²SCAN+rVV10, from cells of slightly less and more volume with the shape and atoms relaxed, at 0 K", "program": "dft", "known_error": "In our tests of r²SCAN on nine mostly stiff crystals without moments, the gap's dE/d ln V was on average 1.0 eV from the measured one and its dE/dP 7 meV per GPa, though a soft crystal's error per GPa can be many times that."}, "notes": ["Its molecules, chains or layers are only weakly bound to one another, so the modulus, and any slope per GPa, is rough.", "The slopes leave out spin–orbit coupling, which can change them.", "The remaining notes are on the crystal's structure and ground state.", "Without spin–orbit coupling, the gap in r²SCAN+rVV10 of a compound of Pb, Bi or Po can be far wider than the real one, as it is in PbTe and Bi₂Te₃.", "With spin–orbit coupling a gap in r²SCAN+rVV10 is usually too narrow, so it needn't be nearer the real one than the gap without."], "structure": {"cell": {"a": 8.326, "b": 6.604, "c": 12.857, "beta": 122.56}, "sites": [["Bi", "4e", 0.0737, 0.1712, 0.1687], ["P", "4e", 0.2091, 0.2298, 0.4642], ["S", "4e", 0.0749, 0.7431, 0.5904], ["S", "4e", 0.2475, 0.5354, 0.8965], ["S", "4e", 0.2637, 0.0502, 0.8746], ["S", "4e", 0.3805, 0.2534, 0.1498]], "relaxed_in": "r²SCAN+rVV10", "starting_structure": "a guess, made by putting other elements into another crystal's structure, and relaxing or resizing it with learned potentials"}, "values": {"gap_slope_with_pressure_meV_per_GPa": -78.0, "gap_slope_with_log_volume_eV": 1.4, "least_direct_gap_slope_with_log_volume_eV": 1.03, "hydrostatic_bulk_modulus_GPa": 18.0}, "ground_state": {"method": "r²SCAN+rVV10", "program": "dft", "energy_above_hull_meV_per_atom": 0, "band_gap_eV": 2.23, "band_gap_with_spin_orbit_eV": 1.84, "magnetic_order": "none"}, "notes_on_the_results": {"notes": ["With 2% less and more volume (steps of 0.02 in ln V), and the shape and atoms relaxed, the pressure changes by +0.40 and −0.32 GPa, which is a bulk modulus of 18.0 GPa. Each 1% of volume changes a by 0.50%, b by 0.24% and c by 0.09%, and the angles too.", "The r²SCAN+rVV10 gap changes by −30 meV when squeezed and by +26 meV when stretched, so dE/d ln V is 1.40 eV and dE/dP is −78.0 meV per GPa.", "The least direct gap changes by −21 meV when squeezed and by +21 meV when stretched, so its dE/d ln V is 1.03 eV and its dE/dP is −57.5 meV per GPa."]}, "run_times": {"this_property": ["r²SCAN+rVV10 relaxation in a fixed cell, 9 runs (24 atoms, 72 k-points): from 21 s (3 steps) to 45 s (6 steps) on 16 vCPUs (AMD EPYC), summing to 4.8 min.", "r²SCAN+rVV10 single point with band energies, 3 runs (24 atoms, 18 k-points, bands at 41 k-points): 13 s each on 16 vCPUs (AMD EPYC), summing to 39 s.", "Together these used 87 vCPU-minutes."]}}